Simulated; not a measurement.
{"formula": "LaSc3(BO3)4", "space_group": "R32", "property": "Bader charges", "method": {"name": "r²SCAN, with Bader's analysis of the density", "program": "our DFT code", "known_error": "In our tests on over 100 crystals, our DFT code's and VASP's mean charges of an element differed by 0.01 e in the median, and by about 0.3 e at most, in perchlorates, where our DFT code's match a calculation with all the electrons."}, "notes": ["A Bader charge is not an oxidation state: in a salt it's usually smaller, and in an alloy it also counts how the atoms share the space.", "Our own script averages the atoms' charges, and gives any maximum of the density on a bond between two like atoms of a non-metal or metalloid to those atoms.", "The remaining notes are on the crystal's structure and ground state.", "A crystal with this formula and space group has been made, but this one began from another, predicted structure, and needn't have the same arrangement of atoms.", "The gap in r²SCAN is typically 20 to 30% too narrow, by our tests."], "values": {"mean_charges_e": {"La": 2.23, "Sc": 2.19, "B": 2.41, "O": -1.54}, "mean_basin_volumes_Å3": {"La": 17.5, "Sc": 9.0, "B": 1.6, "O": 14.3}}, "structure": {"cell": {"a": 9.53, "c": 8.478}, "sites": [["La", "3a", 0, 0, 0], ["Sc", "9d", 0.5052, 0, 0], ["B", "3b", 0, 0, 0.5], ["B", "9e", 0.4908, 0, 0.5], ["O", "9e", 0.1452, 0, 0.5], ["O", "9e", 0.6355, 0, 0.5], ["O", "18f", 0.0135, 0.1925, 0.814]], "relaxed_in": "r²SCAN", "starting_structure": "a calculated one from the Materials Project"}, "ground_state": {"method": "r²SCAN", "program": "our DFT code", "energy_above_hull_meV_per_atom": 110, "magnetic_order": "none"}, "notes_on_the_results": {"notes": ["The remaining notes are on the crystal's structure and ground state.", "The crystal lies 110 meV per atom above another structure of this formula, one from the Materials Project in space group C2/c."]}, "run_times": {"this_property": ["Our DFT code, r²SCAN single point with Bader charges (20 atoms, 176 k-points): 54 s on 4 vCPUs (Intel Xeon)."]}}